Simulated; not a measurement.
{"formula": "Bi2PdF8", "space_group": "C2/m", "property": "relaxed structure and formation energy", "method": {"name": "r²SCAN+rVV10", "program": "dft", "known_error": "On layered crystals in our tests, it missed measured formation enthalpies by 0.08 eV per atom and volumes by 1.9% on average; but in 131 F-rich crystals, r²SCAN+rVV10, mostly without a U, made every volume smaller than the measured one, by 6% on average. Its competing phases and elements may have used any of our builds. Put on one zero, their energies agreed within 0.13 meV per atom in nine of ten, but about one magnetic run in fifty ended in another state."}, "notes": ["The values with spin–orbit coupling rest on a further run, with no atom moved and the spins started along c. All the others leave it out. In our tests on four compounds of Pb, formation energies lay 0.12 eV per atom below measured enthalpies on average without the coupling, and 0.03 below with it.", "The hull is built from a list of measured and predicted phases of these elements, in the same method. Most of those were relaxed by a learned potential and then loosely by DFT, which in a few left the potential's cell as it was.", "In our tests the cohesive energies of 22 transition metals missed by 0.4 eV per atom on average, and a compound carries its elements' errors in proportion.", "Without spin–orbit coupling, which lowers free atoms of Tl, Pb, Bi and Po, the cohesive energy is too high.", "A label such as F1 counts that element's sites, in the structure's order.", "Our list of phases has no other structure of this formula, so none was compared.", "Its gap is called direct or indirect in the zone of the magnetic cell, which is twice as large as the crystal's primitive cell and folds its bands.", "Without a U, the gap in r²SCAN+rVV10 of a compound with moments on an open d shell can be several times too narrow.", "r²SCAN+rVV10 can choose the wrong magnetic order, or give one to a crystal that really has none."], "structure": {"cell": {"a": 13.576, "b": 3.68, "c": 5.846, "beta": 103.52}, "sites": [["Bi", "4i", 0.3288, 0, 0.3103], ["Pd", "2a", 0, 0, 0], ["F", "4i", 0.0964, 0, 0.5054], ["F", "4i", 0.1616, 0, 0.9831], ["F", "4i", 0.2907, 0, 0.6677], ["F", "4i", 0.4874, 0, 0.2095]], "relaxed_in": "r²SCAN+rVV10", "before_relaxation": {"source": "a calculated one from the Alexandria database", "space_group": "C2/m", "cell": {"a": 13.737, "b": 3.662, "c": 6.333, "beta": 99.31}, "sites": [["Bi", "4i", 0.322, 0, 0.2965], ["Pd", "2a", 0, 0, 0], ["F", "4i", 0.0995, 0, 0.5484], ["F", "4i", 0.1643, 0, 0.9863], ["F", "4i", 0.2928, 0, 0.6486], ["F", "4i", 0.4814, 0, 0.1963]]}}, "values": {"formation_energy_eV_per_atom": -2.271, "energy_above_hull_meV_per_atom": 61, "cohesive_energy_eV_per_atom": 3.78, "band_gap_eV": 2.04, "gap_is_direct": false, "least_direct_gap_eV": 2.19, "density_g_per_cm3": 7.91, "volume_Å3_per_atom": 12.91, "magnetic_order": "antiferromagnetic", "kind_of_order_is_decided_in_this_method": true, "net_moment_μB_per_formula_unit": 0.0, "formation_energy_with_spin_orbit_eV_per_atom": -2.162, "band_gap_with_spin_orbit_eV": 1.99, "dimensions_of_bonding": 3, "is_polar": false, "nearest_neighbours_Å": {"Pd–F": 2.22, "Bi–F": 2.25}, "neighbours": {"Bi": "9 F at 2.25 to 2.60 Å", "Pd": "6 F (2 at 2.22 and 4 at 2.24 Å)", "F1": "2 Bi at 2.25 Å (110° apart)", "F2": "1 Pd at 2.22 Å and 3 Bi (2 at 2.54 and 1 at 2.60 Å)", "F3": "3 Bi (1 at 2.27 and 2 at 2.48 Å)", "F4": "2 Pd at 2.24 Å and 1 Bi at 2.36 Å"}, "shortest_distances_of_other_pairs_Å": {"Bi–Bi": 3.68, "Pd–Pd": 3.68, "Bi–Pd": 3.75}, "lowest_mixture_of_other_formulas": [{"formula": "BiF3", "space_group": "Pnma", "share_of_atoms": 0.727, "formation_energy_eV_per_atom": -2.671, "structure_is_from": "the Materials Project"}, {"formula": "PdF2", "space_group": "Pa-3", "share_of_atoms": 0.273, "formation_energy_eV_per_atom": -1.429, "structure_is_from": "the Materials Project"}], "energy_above_that_mixture_meV_per_atom": 61}, "notes_on_the_results": {"notes": ["DFT reaches this structure both by itself and after a learned potential has taken the relaxation's first steps. No distortion of lower symmetry was looked for, except any that an order of spins or orbitals brings, so the crystal may be unstable against one.", "Through its 9 F, Bi shares faces with 2 Bi, edges with 4 Bi and 2 Pd, and a corner with 1 Pd. Through its 6 F, Pd shares edges with 4 Bi and 2 Pd, and corners with 2 Bi.", "The formation energy is relative to rhombohedral Bi, fcc Pd (ferromagnetic in r²SCAN+rVV10, unlike the real metal; the moments lower that metal by about 10 meV per Pd atom) and F₂ molecules.", "The PdF₂ in the mixture lies 18 meV per atom below its usual form, which is in space group P4_2/mnm (COD 2310524)."]}, "run_times": {"relaxation_and_ground_state": ["The learned potential PET-MAD, first guess at the structure, which DFT may not use (11 atoms): 14 s on 4 vCPUs (AMD EPYC).", "r²SCAN+rVV10 single point, 7 runs (11 atoms): from 6 s (72 k-points, light settings) to 14 s (64 k-points, spin-polarised) on 4 vCPUs (AMD EPYC), summing to 72 s.", "r²SCAN+rVV10 single point, 5 runs (22 atoms, 36 k-points, spin-polarised, light settings): 8 to 10 s each on 16 vCPUs (AMD EPYC), summing to 47 s.", "r²SCAN+rVV10 relaxation, 5 runs (11 atoms, spin-polarised): from 8 s (48 k-points, 2 steps) to 22 s (135 k-points, 10 steps) on 16 vCPUs (AMD EPYC), summing to 68 s.", "r²SCAN+rVV10 single point, 7 runs (spin-polarised, light settings): from 6 s (11 atoms, 144 k-points) to 31 s (44 atoms, 36 k-points) on 16 vCPUs (AMD EPYC), summing to 91 s.", "r²SCAN+rVV10 relaxation, 2 runs (22 atoms, spin-polarised): 21 s (36 k-points, 8 steps) and 30 s (150 k-points, 2 steps) on 16 vCPUs (AMD EPYC).", "r²SCAN+rVV10 single point with band energies, 3 runs (22 atoms, spin-polarised): from 11 s (3×3×3 k-mesh, bands at 13 k-points) to 46 s (150 k-points, bands at 155 k-points) on 16 vCPUs (AMD EPYC), summing to 90 s.", "r²SCAN+rVV10+SOC single point with band energies (22 atoms, 3×3×3 k-mesh, bands at 13 k-points): 32 s on 16 vCPUs (AMD EPYC).", "Together these used 1.8 vCPU-hours."]}}